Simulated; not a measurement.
{"material": "amorphous SiO₂/largely crystalline HfO₂ with an oxide layer of Y, at 3.6×10¹⁴ cations/cm²", "family": "thinner and thicker dipole layers between amorphous silica and largely crystalline hafnia", "design": {"dopant": "Y", "codopant": null, "share": 50, "cations": 4}, "added_cations_1e14_per_cm2": {"Y": 3.63}, "method": "Learned potentials made this structure. NEP89 quenched the two films, and PET-MAD relaxed them, and then, with every mass set to 25 u, melted the middle of the stack at 5000 K, held it at 3200 K for 4.5 ps, cooled it to 1400 K in 9 ps and then to 100 K, and relaxed it. r²SCAN at 500 eV (PAW, Γ point, dipole correction) then relaxed it for up to 12 steps, towards 0.12 eV/Å. Atoms tagged 0 stayed where the potentials put them, and those tagged 2 moved as one body. The undoped stacks' and crystalline oxides' values were calculated beforehand in the DFT code, with the same PAW files. A threshold shift is the vacuum step of a blank, which is the same stack with a layer of HfO₂, less this stack's. The blank's layer has as many cations as this one. What HSE06 adds to the blank is taken from a blank with eight. No cell was tested for whether bonds still join the silica to the hafnia.", "check_against_measurements": "At this dose the method failed its check. With La, Al and Y, mean shifts from the blank were 0.165 V off, where predicting no shift gives 0.166, though the three came out in the measured order. From the stack with no layer, which wasn't the check's zero, they were 0.05 V off. The measured values were interpolated or scaled from other doses, and the other elements and quantities are unchecked at this one. Measured with Y alone, in other stacks: −0.14 V for 0.1 nm of its oxide, and −0.22 V for 0.7 nm (Zheng et al., IEEE Transactions on Electron Devices, 2022).", "limits": "There is no silicon channel, gate metal or fixed charge, and the layer was put at the interface by hand. The potentials have no explicit long-range electrostatics. PET-MAD's energies favour large dipoles more than r²SCAN's do, so it probably exaggerates differences between layers. The slab's free faces can set its gap. The melt's height is fixed by an assumed volume for each oxide, which the added thickness mostly repeats.", "note": "This is one small glass. Its step scatters from glass to glass by 0.6 to 1.2 V, depending on the layer, so only the mean of many is a prediction. A state's shares are as the DFT code divides it among the atoms, and another division would give other shares.", "zero_of_the_shifts": "The blank only adds HfO₂ to HfO₂, which should shift nothing, yet its vacuum step lies 0.21 ± 0.05 V from that of the stack with no layer, for an unknown cause. So the zero of these shifts is unsure by about that much, and those from the blank were mostly more negative than the measured ones. This layer's mean shift is negative from the blank and positive from the stack with no layer, so the calculation doesn't show which way it moves a threshold.", "threshold_shift_of_all_cells_V": {"mean": -0.165, "standard_error": 0.071, "cells": 128, "mean_from_the_stack_with_no_layer": 0.048}, "r2SCAN": {"vacuum_step_hafnia_less_silica_eV": -2.654, "slab_gap_eV": 3.149, "highest_filled_state_shares": {"Si": 0.03, "O": 0.93, "Hf": 0.0, "Y": 0.03}, "lowest_empty_state_shares": {"Si": 0.0, "O": 0.43, "Hf": 0.56, "Y": 0.01}, "threshold_shift_V": 1.723, "largest_force_left_eV_per_angstrom": 0.119, "dopants": {"Y": {"effective_coordination_number": 4.74, "oxygen_bond_angstrom": 2.254, "share_of_its_oxygens_on_Si": 0.47, "share_of_its_oxygens_on_Hf": 0.68}}, "Si_O_Si_bridges": 39, "oxygens_on_one_Si": 18, "O_O_bonds": 0}, "structure_from_the_learned_potentials": {"cell_angstrom": [10.5, 10.5, 28.0], "elements": "Si O Si O O Si Si O Si O O O O Si O Si O O O O Si O Si O O Si Si Si O O O O Si O O Si O O O Si O O O Si O Si O O O O O O O Si Si O O O O O O O Si Si Si O Si O O Si O O O Hf O O O Hf Hf O Hf O O O O O O O O O O Hf O O O Hf O O O Hf O O O O O Hf O O O Hf O Hf O Hf Hf O Hf O O O O O Hf Hf O Hf Hf O O O Hf O Hf Hf O O Hf O O O Hf O Hf Hf O O Y O O Y O O Y Y", "tags": "0000110001101111111110100001111010101101010011010100110011100000000011001221112122121221222111111121221122212212212212111222111122122112212221111111111111", "positions_angstrom": [[4.75, 7.036, 8.712], [2.42, 5.132, 5.966], [0.911, 1.338, 6.231], [9.968, 1.146, 5.462], [7.589, 9.581, 10.968], [8.506, 5.04, 9.686], [4.015, 5.354, 6.344], [6.361, 6.863, 8.922], [9.177, 10.267, 5.895], [8.449, 1.372, 12.098], [6.996, 1.358, 9.836], [8.077, 5.046, 8.064], [0.022, 1.672, 13.907], [4.677, 2.145, 13.115], [7.398, 4.102, 10.545], [7.579, 9.414, 14.741], [1.95, 3.978, 10.608], [4.665, 4.042, 10.767], [4.553, 0.496, 9.437], [0.105, 8.339, 10.211], [1.118, 4.621, 9.376], [4.184, 5.686, 7.952], [0.525, 8.738, 11.746], [8.884, 2.545, 8.177], [4.571, 6.675, 5.555], [6.017, 2.934, 6.318], [1.333, 4.062, 6.559], [8.101, 0.561, 10.717], [10.488, 7.439, 12.635], [3.499, 1.673, 17.314], [10.236, 9.982, 12.441], [9.097, 10.41, 7.535], [8.703, 5.393, 16.135], [2.568, 8.235, 5.575], [3.317, 2.975, 12.728], [8.727, 3.839, 7.203], [8.424, 0.222, 14.375], [5.988, 3.105, 12.765], [7.56, 3.459, 6.114], [9.649, 7.48, 14.034], [10.188, 4.301, 6.566], [4.575, 0.678, 12.436], [1.618, 2.688, 5.725], [0.97, 7.788, 8.927], [1.326, 6.235, 9.164], [9.461, 0.72, 13.183], [4.386, 8.223, 7.651], [8.356, 3.799, 15.95], [6.209, 0.022, 7.57], [9.552, 0.699, 9.934], [0.701, 8.116, 7.393], [10.209, 9.089, 5.374], [10.044, 4.376, 9.674], [3.223, 4.131, 11.547], [6.171, 10.5, 5.94], [0.667, 1.459, 7.83], [8.583, 6.404, 10.468], [3.088, 5.57, 12.28], [2.203, 8.895, 9.053], [5.818, 1.536, 5.479], [7.659, 10.104, 5.365], [1.819, 3.884, 8.081], [4.148, 8.184, 6.029], [5.887, 1.155, 8.68], [1.2, 8.951, 6.089], [4.926, 4.071, 5.926], [9.696, 1.158, 8.421], [5.078, 9.391, 5.439], [7.192, 5.923, 16.558], [6.121, 4.225, 11.507], [1.77, 10.483, 6.1], [5.759, 2.565, 7.889], [1.847, 6.767, 16.742], [4.467, 2.563, 22.211], [0.467, 9.566, 20.623], [3.574, 9.397, 16.975], [2.154, 9.144, 11.789], [4.285, 9.616, 13.661], [7.133, 7.813, 21.108], [4.972, 4.428, 17.411], [4.47, 6.062, 22.21], [3.324, 0.814, 22.633], [1.804, 0.772, 19.084], [5.766, 7.811, 22.58], [4.497, 5.299, 14.956], [0.469, 6.065, 20.622], [5.718, 9.565, 20.624], [0.936, 10.213, 16.646], [0.514, 4.313, 22.577], [8.243, 2.563, 20.819], [8.246, 6.063, 20.817], [3.351, 5.326, 16.613], [4.432, 6.887, 17.992], [2.029, 8.04, 19.011], [2.279, 3.696, 16.357], [1.938, 8.692, 15.717], [5.129, 8.242, 12.53], [6.55, 1.924, 16.897], [8.574, 4.313, 22.63], [6.21, 5.781, 18.348], [5.715, 2.564, 20.624], [3.326, 7.814, 22.632], [0.246, 2.23, 17.423], [9.729, 5.53, 17.386], [0.464, 2.562, 20.62], [9.719, 2.562, 22.207], [3.323, 4.314, 22.635], [3.379, 7.854, 14.455], [5.765, 4.312, 22.58], [9.722, 9.562, 22.211], [0.145, 8.275, 15.013], [9.718, 6.062, 22.208], [0.517, 0.814, 22.58], [4.998, 0.699, 16.582], [1.882, 4.313, 21.107], [2.996, 9.564, 20.82], [0.258, 10.122, 18.484], [5.718, 6.062, 20.623], [8.141, 8.185, 13.804], [6.985, 7.622, 18.995], [1.81, 4.643, 18.862], [8.576, 0.815, 22.635], [4.469, 9.563, 22.209], [7.132, 0.813, 21.109], [4.297, 7.645, 10.164], [4.106, 8.697, 18.653], [4.427, 6.48, 13.292], [4.814, 1.968, 14.751], [2.993, 2.564, 20.822], [2.996, 6.062, 20.82], [0.632, 6.513, 18.397], [5.766, 0.815, 22.582], [1.882, 0.812, 21.105], [3.517, 9.476, 10.245], [9.846, 8.262, 18.365], [8.244, 9.564, 20.827], [1.884, 7.813, 21.106], [5.84, 9.932, 18.004], [8.575, 7.81, 22.634], [0.516, 7.814, 22.579], [7.131, 4.313, 21.106], [8.854, 0.404, 18.511], [7.79, 9.188, 18.109], [1.967, 2.693, 18.233], [7.912, 8.94, 16.241], [2.705, 10.394, 14.68], [6.89, 7.584, 10.871], [7.338, 4.258, 18.96], [9.264, 6.05, 14.755], [6.121, 3.705, 15.597], [6.072, 5.68, 12.282], [5.937, 9.799, 14.84], [8.514, 2.627, 17.869], [1.455, 1.616, 15.391]]}, "structure_after_r2SCAN": {"cell_angstrom": [10.5, 10.5, 28.0], "elements": "Si O Si O O Si Si O Si O O O O Si O Si O O O O Si O Si O O Si Si Si O O O O Si O O Si O O O Si O O O Si O Si O O O O O O O Si Si O O O O O O O Si Si Si O Si O O Si O O O Hf O O O Hf Hf O Hf O O O O O O O O O O Hf O O O Hf O O O Hf O O O O O Hf O O O Hf O Hf O Hf Hf O Hf O O O O O Hf Hf O Hf Hf O O O Hf O Hf Hf O O Hf O O O Hf O Hf Hf O O Y O O Y O O Y Y", "tags": "0000110001101111111110100001111010101101010011010100110011100000000011001221112122121221222111111121221122212212212212111222111122122112212221111111111111", "positions_angstrom": [[4.75, 7.036, 8.712], [2.42, 5.132, 5.966], [0.911, 1.338, 6.231], [9.968, 1.146, 5.462], [7.694, 9.734, 11.128], [8.601, 5.111, 9.642], [4.015, 5.354, 6.344], [6.361, 6.863, 8.922], [9.177, 10.267, 5.895], [8.576, 1.612, 12.057], [7.019, 1.391, 9.821], [8.077, 5.046, 8.064], [0.336, 1.994, 13.669], [4.951, 2.481, 13.173], [7.501, 4.254, 10.572], [8.003, 9.723, 14.716], [2.064, 4.074, 10.642], [4.767, 4.24, 10.841], [4.585, 0.51, 9.464], [0.117, 8.493, 10.14], [1.174, 4.637, 9.39], [4.184, 5.686, 7.952], [0.63, 8.962, 11.62], [8.884, 2.545, 8.177], [4.571, 6.675, 5.555], [6.017, 2.934, 6.318], [1.333, 4.062, 6.559], [8.153, 0.701, 10.748], [10.722, 7.664, 12.545], [4.204, 2.134, 17.426], [10.396, 10.224, 12.333], [9.097, 10.41, 7.535], [9.22, 5.746, 16.084], [2.568, 8.235, 5.575], [3.484, 3.152, 12.812], [8.727, 3.839, 7.203], [8.829, 0.539, 14.352], [6.186, 3.538, 12.865], [7.56, 3.459, 6.114], [10.013, 7.783, 13.983], [10.188, 4.301, 6.566], [5.049, 1.055, 12.468], [1.618, 2.688, 5.725], [0.97, 7.788, 8.927], [1.334, 6.252, 9.203], [9.72, 1.02, 13.053], [4.386, 8.223, 7.651], [8.88, 4.162, 15.881], [6.209, 0.022, 7.57], [9.587, 0.74, 9.941], [0.701, 8.116, 7.393], [10.209, 9.089, 5.374], [10.102, 4.376, 9.681], [3.313, 4.3, 11.604], [6.171, 10.5, 5.94], [0.667, 1.459, 7.83], [8.737, 6.532, 10.317], [3.154, 5.712, 12.38], [2.249, 8.845, 9.01], [5.818, 1.536, 5.479], [7.659, 10.104, 5.365], [1.819, 3.884, 8.081], [4.148, 8.184, 6.029], [5.887, 1.155, 8.68], [1.2, 8.951, 6.089], [4.926, 4.071, 5.926], [9.696, 1.158, 8.421], [5.078, 9.391, 5.439], [7.696, 6.281, 16.431], [6.241, 4.517, 11.501], [1.77, 10.483, 6.1], [5.759, 2.565, 7.889], [2.339, 7.16, 16.64], [5.285, 2.93, 22.052], [1.285, 9.934, 20.463], [4.044, 9.834, 16.738], [2.237, 9.322, 11.664], [4.742, 9.945, 13.583], [7.951, 8.18, 20.949], [5.51, 4.837, 17.292], [5.288, 6.428, 22.051], [4.142, 1.18, 22.474], [2.488, 1.087, 18.924], [6.584, 8.178, 22.421], [4.819, 5.684, 14.876], [1.287, 6.432, 20.463], [6.536, 9.932, 20.465], [1.402, 10.651, 16.477], [1.332, 4.68, 22.418], [9.061, 2.93, 20.66], [9.064, 6.43, 20.658], [3.767, 5.616, 16.635], [5.054, 7.336, 17.847], [2.723, 8.346, 18.893], [2.716, 3.937, 16.218], [2.333, 9.079, 15.551], [5.201, 8.574, 12.272], [7.084, 2.345, 16.732], [9.392, 4.68, 22.471], [6.758, 6.187, 18.24], [6.533, 2.931, 20.465], [4.144, 8.181, 22.473], [0.707, 2.421, 17.485], [10.259, 5.966, 17.319], [1.282, 2.929, 20.46], [10.537, 2.929, 22.048], [4.141, 4.681, 22.476], [3.749, 8.214, 14.361], [6.583, 4.679, 22.421], [10.54, 9.929, 22.052], [0.538, 8.625, 14.897], [10.536, 6.429, 22.048], [1.335, 1.181, 22.42], [5.532, 1.145, 16.508], [2.7, 4.68, 20.947], [3.814, 9.931, 20.661], [0.762, 10.787, 18.313], [6.536, 6.43, 20.464], [8.494, 8.452, 13.827], [7.767, 7.94, 18.848], [2.667, 4.983, 18.661], [9.394, 1.182, 22.476], [5.287, 9.93, 22.05], [7.95, 1.18, 20.95], [4.232, 7.518, 10.169], [4.585, 9.132, 18.412], [4.548, 6.781, 13.163], [5.12, 2.331, 14.794], [3.811, 2.931, 20.662], [3.814, 6.429, 20.661], [1.118, 7.081, 18.283], [6.584, 1.182, 22.422], [2.7, 1.179, 20.946], [3.585, 9.413, 10.177], [10.539, 8.806, 18.219], [9.062, 9.93, 20.667], [2.702, 8.18, 20.947], [6.329, 10.299, 17.882], [9.393, 8.177, 22.475], [1.334, 8.181, 22.419], [7.95, 4.68, 20.947], [9.224, 0.882, 18.536], [8.246, 9.648, 18.056], [2.532, 3.038, 18.094], [8.411, 9.323, 16.219], [3.027, 10.724, 14.408], [7.07, 7.741, 10.728], [7.96, 4.682, 18.828], [9.758, 6.34, 14.684], [6.595, 4.157, 15.454], [6.209, 6.019, 12.173], [6.379, 10.086, 14.774], [8.97, 3.019, 17.776], [1.848, 1.986, 15.07]]}, "run_times": ["melt and quench of 2 cells with the learned potential PET-MAD, 64 runs (154 atoms): 2,004 to 4,438 s each on 4 vCPUs (AMD EPYC, Intel Xeon).", "r²SCAN relaxation, 128 runs (154 atoms): 98 to 738 s each on 16 vCPUs (AMD EPYC, Intel Xeon).", "HSE06 single point, 4 runs (154 atoms): 364 to 607 s each on 16 vCPUs (AMD EPYC)."]}